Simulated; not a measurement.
{"formula": "ScGa7N8", "space_group": "Cm", "property": "surface energy and band edges", "of": {"face": "(1 1 0)", "terminations": ["2 Ga, with 2 N at 1.09 Å beneath it as cut", "2 Ga, with 2 N at 0.54 Å and 2 N at 0.89 Å beneath it as cut"]}, "method": {"name": "r²SCAN on a slab", "program": "dft"}, "notes": ["The cut breaks 15.7 Ga–N (1.93 to 1.99 Å) bonds per nm², for the two new faces together.", "The slab's two sides differ, so its energy and stress are their means, and any pair of numbers is in the order of the terminations.", "The slab is bare and stoichiometric. A learned potential (PET-OMat) chose its cut.", "The remaining notes are on the crystal's structure and ground state.", "The gap in r²SCAN is typically 20 to 30% too narrow, by our tests."], "caution": "Some of these results are doubtful; see the notes after them.", "structure": {"cell": {"a": 10.434, "b": 6.445, "c": 7.64, "beta": 133}, "sites": [["Sc", "2a", 0, 0, 0], ["Ga", "2a", 0.0884, 0, 0.6671], ["Ga", "2a", 0.504, 0, 0.0043], ["Ga", "2a", 0.5812, 0, 0.6645], ["Ga", "4b", 0.2518, 0.2526, 0.5012], ["Ga", "4b", 0.338, 0.248, 0.1709], ["N", "2a", 0.1984, 0, 0.9997], ["N", "2a", 0.2771, 0, 0.6679], ["N", "2a", 0.6937, 0, 0.0023], ["N", "2a", 0.7623, 0, 0.6538], ["N", "4b", 0.027, 0.2599, 0.1763], ["N", "4b", 0.4406, 0.2518, 0.5021]], "relaxed_in": "r²SCAN", "starting_structure": "an ordered model of a disordered alloy, made by putting other elements into a structure from the Materials Project or the Crystallography Open Database and relaxing it with the learned potential PET-OMat", "slab": {"atoms": 80, "thickness_A": 24.6, "surface_cell": {"a": 6.13, "b": 6.45, "gamma": 74.7}}}, "values": {"mean_surface_energy_J_per_m2": null, "ionisation_energy_eV": null, "electron_affinity_eV": null}, "ground_state": {"method": "r²SCAN", "program": "dft", "energy_above_hull_meV_per_atom": 71, "magnetic_order": "none"}, "notes_on_the_results": {"notes": ["As cut, the slab has an electric field inside, from a polar cut or from charge that passes between its sides, and it wasn't relaxed. Another termination of this face needn't have one. Such a field tilts a slab's levels, and makes its energy depend on its thickness. So its figures are unreliable, and none is given as a value."], "on_the_method": {"known_error": "None applies, since it gives no value."}}, "run_times": {"this_property": ["The learned potential PET-OMat, first guess at the structure, which DFT may not use (16 atoms): 9 s on 4 vCPUs (AMD EPYC).", "The learned potential PET-OMat, screening and relaxations of candidate slabs, 4 runs (at most 128 atoms): from 50 s (1 face) to 6.5 min (14 faces) on 16 vCPUs, summing to 11 min.", "r²SCAN single point, 21 runs: from 12 s (48 atoms, 16 k-points, cell with vacuum) to 6.2 min (80 atoms, 81 k-points, cell with vacuum) on 16 vCPUs (AMD EPYC), summing to 31 min.", "r²SCAN single point, 8 runs: from 9 s (16 atoms, 80 k-points) to 30 s (32 atoms, 16 k-points, cell with vacuum) on 4 vCPUs (AMD EPYC), summing to 2.4 min.", "r²SCAN relaxation in a fixed cell, 9 runs (cell with vacuum): from 13 s (32 atoms, 9 k-points, 4 steps) to 3.0 min (80 atoms, 36 k-points, 5 steps) on 16 vCPUs (AMD EPYC), summing to 7.5 min.", "r²SCAN single point with band energies, 3 runs (cell with vacuum): from 28 s (48 atoms, 16 k-points, bands at 13 k-points) to 1.8 min (96 atoms, 8 k-points, bands at 17 k-points) on 16 vCPUs (AMD EPYC), summing to 2.7 min.", "r²SCAN single point with band energies (16 atoms, 45 k-points, bands at 1 k-point): 9 s on 4 vCPUs (AMD EPYC).", "HSE06 single point (16 atoms, 45 k-points): 13 s on 16 vCPUs (AMD EPYC).", "HSE06 single point, 4 runs (cell with vacuum): from 96 s (32 atoms, 4 k-points) to 44 min (48 atoms, 16 k-points) on 16 vCPUs (AMD EPYC), summing to 66 min.", "Together these used 32 vCPU-hours.", "These runs were for 7 cuts of its faces together."]}}